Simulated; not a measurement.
{"formula": "Cs2W3O9(TeO3)", "space_group": "P6_3", "property": "the elastic constants, and the bulk, shear and Young's moduli", "method": {"name": "small strains, starting from the crystal as relaxed in optB88-vdW", "program": "VASP 6.6.1", "run_in": "optB88-vdW", "as_run": ["VASP strained the relaxed crystal, in optB88-vdW."], "by_quantity": ["bulk modulus: optB88-vdW, Hill's mean"], "in_general": "The cell is strained slightly along each independent direction, its atoms are relaxed, and the elastic constants are read from the stresses, in the ground state's own method and magnetic order. The moduli are Hill's means for a dense polycrystal at 0 K. They say how a perfect crystal gives at first, and nothing of when it yields or breaks. Our DFT code, VASP or ABINIT gives the forces and stresses, and our own scripts fit the constants to them. Outside our DFT code they also relax the atoms, and they correct VASP's stress for its cutoff."}, "notes": ["VASP strained the relaxed crystal, in optB88-vdW."], "caution": "Some of these results are doubtful; see the notes after them.", "structure": {"cell": {"a": 7.383, "c": 12.4}, "sites": [["Cs", "2b", "1/3", "2/3", 0], ["Cs", "2b", "1/3", "2/3", 0.3565], ["W", "6c", 0.1485, 0.338, 0.664], ["Te", "2a", 0, 0, 0.4244], ["O", "6c", 0.0899, 0.5482, 0.6279], ["O", "6c", 0.122, 0.2481, 0.1736], ["O", "6c", 0.127, 0.8639, 0.4986], ["O", "6c", 0.1941, 0.385, 0.8039]], "relaxed_in": "optB88-vdW", "starting_structure": "a measured one from the Crystallography Open Database"}, "values": {"bulk_modulus_in_GPa": 59, "shear_modulus_in_GPa": 32, "Young's_modulus_in_GPa": 82}, "notes_on_the_results": {"notes": ["Elastic constants in GPa (atoms relaxed under strains of about 1%, x along a and y in the plane of a and b): C₁₁ = 159, C₁₂ = 61.0, C₁₃ = 31.7, C₃₃ = 54.7, C₄₄ = 22.5.", "A polycrystal, by Hill's mean: bulk modulus 59.2 GPa, shear modulus 32.3 GPa, Young's modulus 81.9 GPa, Poisson's ratio 0.27. The crystal is so anisotropic that the mean is only a rough guide, since Reuss's and Voigt's bounds put the bulk modulus between 49.5 and 69.0 GPa."]}, "run_times": {"this_calculation": ["The learned potential PET-OMat, finite-difference Hessian to precondition DFT's relaxation, 5 runs (36 atoms): 10 to 26 s each on 4 vCPUs (Intel Xeon), summing to 88 s.", "VASP, optB88-vdW relaxation in a fixed cell for the elastic constants, 5 runs (36 atoms, 48 k-points): from 7.5 min (3 steps) to 50 min (8 steps) on 32 vCPUs, summing to 2.0 h.", "Together these used 65 vCPU-hours."]}}